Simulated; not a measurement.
{"formula": "Na2BiSbS4", "space_group": "P2/m", "property": "band gap", "method": {"name": "HSE06, without phonons or spin–orbit coupling, but for the values that name the coupling", "program": "dft", "known_error": "In our tests on 56 compounds of Tl, Pb or Bi, HSE06 without spin–orbit coupling missed the measured gap by 0.5 eV on average, and was usually too wide."}, "notes": ["The change that spin–orbit coupling makes to the gap is from HSE06 made self-consistent with it.", "In our tests on 16 gaps under 4 eV, HSE06 with the coupling was 0.2 eV narrower than measured on average, and it can be 1 eV narrower in an ionic crystal.", "Coordinates of k are in the reciprocal axes of the conventional cell."], "structure": {"cell": {"a": 6.934, "b": 4.004, "c": 7.12, "beta": 108.96}, "sites": [["Na", "1a", 0, 0, 0], ["Na", "1e", 0.5, 0.5, 0], ["Bi", "1f", 0, 0.5, 0.5], ["Sb", "1g", 0.5, 0, 0.5], ["S", "2m", 0.2512, 0, 0.7377], ["S", "2n", 0.2602, 0.5, 0.2653]], "relaxed_in": "r²SCAN", "starting_structure": "a calculated one from the Alexandria database"}, "values": {"band_gap_eV": 1.66, "gap_type": "indirect", "valence_top_at": "zone-boundary point k = (0, 0.5, 0)", "conduction_bottom_at": "zone-boundary point k = (0, 0, 0.5)", "least_direct_gap_eV": 1.93, "least_direct_gap_at": "zone-boundary point k = (0, 0, 0.5)", "band_gap_with_spin_orbit_eV": 1.35, "least_direct_gap_with_spin_orbit_eV": 1.6}, "ground_state": {"method": "r²SCAN", "program": "dft", "energy_above_hull_meV_per_atom": 34, "band_gap_eV": 1.35, "band_gap_with_spin_orbit_eV": 1.05, "magnetic_order": "none"}, "run_times": {"this_property": ["HSE06 single point with band energies (8 atoms, 80 k-points, bands at 4 k-points): 20 s on 16 vCPUs (Intel Xeon).", "HSE06 single point (8 atoms, 16 k-points): 8 s on 16 vCPUs (Intel Xeon).", "HSE06+SOC single point (8 atoms, 16 k-points): 13 s on 16 vCPUs (AMD EPYC).", "Together these used 11 vCPU-minutes."]}}